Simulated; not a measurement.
{"material": "Os(0001) on MoO₂(−101) (tugarinovite structure)", "family": "metal films on metallic oxides", "design": {"metal": "Os(0001)", "substrate": "MoO2(-101)"}, "interface": "Os(0001) on MoO₂(−101) (tugarinovite structure)", "metal_structure": "hcp", "model": "A clean film on a clean face, at 0 K. It is strained to a common cell with at least six of its atoms to a layer, and never to a smaller one or a multiple of that, even where the two lattices match, so it usually meets the face at many different sites. The work of adhesion is the work to part them, or twice the metal's surface energy if that is less. The contact angle follows from it by the Young–Dupré equation.", "method": "r²SCAN+rVV10 with PAW at 450 eV, in the DFT code. The learned potential PET-MAD searched for the face's reconstruction and the film's placing, and DFT relaxed the lowest that it found, with the ceramic's lower half held and the film's outer layers rigid. There is no dipole correction. Each material's crystal and surface energy, and an insulator's band edges, were calculated once beforehand, and aren't among this design's timed runs.", "check_against_measurements": {"summary": "No measurement of wetting was found for these crystals, so the values are unchecked. On insulating oxides and halides, the same method's changes were 0.73 J/m² off, against 0.84 for predicting none.", "properties": {}}, "known_limit": "There is no Hubbard U, and no spin unless the metal is a magnet, so the oxide's metal ions at the cut face may be poorly described.", "work_of_adhesion_J_per_m2": 2.06, "work_to_part_J_per_m2": 2.06, "work_to_part_before_sides_relax_J_per_m2": 4.16, "work_to_part_by_PET_MAD_J_per_m2": 1.01, "given_back_as_sides_relax_J_per_m2": {"film": 0.18, "ceramic": 1.91}, "contact_angle_degrees": 116, "metal_surface_energy_J_per_m2": 3.64, "ceramic_surface_energy_mean_of_both_faces_J_per_m2": 2.04, "first_layer_above_highest_ceramic_atom_angstrom": 1.68, "first_layer_to_nearest_ceramic_atom": {"Os–O": {"least_angstrom": 2.0, "mean_angstrom": 2.39, "film_atoms": 13, "film_atoms_near_the_least": 8, "near_means_within_angstrom": 0.35}, "Os–Mo": {"least_angstrom": 2.56, "mean_angstrom": 2.91, "film_atoms": 13, "film_atoms_near_the_least": 8, "near_means_within_angstrom": 0.35}}, "in_the_top_angstrom_of_a_cell_of_the_bare_face": "2 O", "area_angstrom2": 81.1, "film_principal_strains": [0.0269, -0.0585], "angle_as_laid_between_film_shortest_in_plane_bond_and_face_shortest_repeat_degrees": 9.3, "k_mesh": [4, 3, 1], "crystals": ["MoO₂ is indexed in P21/c, with a = 5.522 Å, b = 4.864 Å, c = 5.625 Å, β = 120.2°, as DFT relaxed it. It started from the Materials Project's entry mp-559140, which PET-MAD relaxed first."], "structure_relaxed_by_PET_MAD": {"cell_angstrom": [[-5.561, 4.864, 0.0], [-5.561, -9.727, 0.0], [0.0, 0.0, 28.641]], "elements": ["O", "O", "O", "O", "O", "O", "Mo", "Mo", "Mo", "Mo", "Mo", "Mo", "O", "O", "O", "O", "O", "O", "O", "O", "O", "O", "O", "O", "Mo", "Mo", "Mo", "Mo", "Mo", "Mo", "O", "O", "O", "O", "O", "O", "O", "O", "O", "O", "O", "O", "Mo", "Mo", "Mo", "Mo", "Mo", "Mo", "O", "O", "O", "O", "O", "O", "O", "O", "O", "O", "O", "O", "Mo", "Mo", "Mo", "Mo", "Mo", "Mo", "O", "O", "O", "O", "O", "O", "Os", "Os", "Os", "Os", "Os", "Os", "Os", "Os", "Os", "Os", "Os", "Os", "Os", "Os", "Os", "Os", "Os", "Os", "Os", "Os", "Os", "Os", "Os", "Os", "Os", "Os", "Os", "Os", "Os", "Os", "Os", "Os", "Os", "Os", "Os", "Os", "Os", "Os", "Os", "Os", "Os", "Os", "Os", "Os", "Os", "Os", "Os", "Os", "Os", "Os", "Os", "Os"], "positions_angstrom": [[-7.016, 0.187, 5.5], [-7.016, -4.677, 5.5], [-1.455, 0.187, 5.5], [-4.354, -5.668, 5.898], [-9.915, -5.668, 5.898], [-4.354, -0.804, 5.898], [-8.405, -4.885, 6.731], [-2.845, -0.021, 6.731], [-2.845, -4.885, 6.731], [-5.792, -0.09, 6.943], [-5.792, -4.954, 6.943], [-0.232, -0.09, 6.943], [-9.891, -3.832, 7.688], [-4.331, 1.032, 7.688], [-4.331, -3.832, 7.688], [-7.152, -3.801, 7.896], [-1.591, 1.063, 7.896], [-7.152, 1.063, 7.896], [-8.482, -1.346, 8.111], [-8.482, -6.21, 8.111], [-2.921, -1.346, 8.111], [-5.812, -1.479, 8.22], [-5.812, -6.343, 8.22], [-5.812, 3.385, 8.22], [-4.225, -7.294, 9.199], [-4.225, 2.433, 9.199], [-4.225, -2.431, 9.199], [-7.316, -2.411, 9.308], [-7.316, -7.274, 9.308], [-1.755, -2.411, 9.308], [-5.739, -3.384, 10.226], [-5.739, -8.248, 10.226], [-5.739, 1.479, 10.226], [-8.6, -3.485, 10.389], [-3.039, 1.378, 10.389], [-3.039, -3.485, 10.389], [-4.377, -5.917, 10.517], [-4.377, 3.81, 10.517], [-4.377, -1.054, 10.517], [-7.208, -0.961, 10.709], [-7.222, -5.837, 10.693], [-1.657, -0.986, 10.732], [-5.656, -4.822, 11.599], [-0.1, 0.059, 11.638], [-5.654, 0.059, 11.623], [-3.191, -4.853, 11.75], [-8.755, -4.907, 11.754], [-3.172, -0.047, 11.785], [-7.165, -3.827, 12.538], [-1.602, 1.051, 12.548], [-7.176, 1.033, 12.644], [-9.991, -3.645, 12.62], [-4.434, 1.18, 12.68], [-4.488, -3.672, 12.651], [-5.845, -1.275, 13.11], [-5.805, -6.146, 13.09], [-5.768, 3.565, 13.15], [-8.654, -1.344, 13.177], [-8.586, -6.267, 13.198], [-3.081, -1.41, 13.26], [-7.214, -2.514, 13.953], [-7.067, -7.356, 14.155], [-1.488, -2.474, 14.082], [-4.584, -7.25, 14.225], [-4.448, 2.378, 14.25], [-4.706, -2.426, 14.273], [-8.664, -3.747, 14.677], [-2.879, 0.982, 14.698], [-3.216, -3.636, 14.753], [-6.026, -3.875, 14.912], [-5.744, -8.775, 14.742], [-5.775, 0.944, 14.882], [-11.644, -0.379, 16.559], [-9.094, -1.494, 16.632], [-12.094, 2.307, 16.468], [-13.868, -1.789, 16.555], [-11.282, -3.008, 16.547], [-14.26, 0.794, 16.653], [-13.548, -4.407, 16.624], [-10.777, -5.648, 16.632], [-15.475, -6.037, 16.689], [-12.972, -6.998, 16.655], [-16.016, -3.386, 16.7], [-14.948, -8.615, 16.671], [-12.547, -9.715, 16.717], [-13.223, -0.439, 18.735], [-10.697, -1.56, 18.746], [-13.655, 2.169, 18.769], [-15.393, -1.918, 18.785], [-12.837, -3.041, 18.742], [-10.251, -4.177, 18.772], [-14.954, -4.551, 18.809], [-12.399, -5.642, 18.802], [-17.109, -6.056, 18.773], [-14.527, -7.179, 18.809], [-11.985, -8.27, 18.828], [-11.096, 1.052, 18.776], [-14.09, -9.813, 18.806], [-11.684, -0.327, 20.985], [-9.117, -1.449, 20.985], [-12.112, 2.292, 20.985], [-13.822, -1.823, 20.985], [-11.256, -2.946, 20.985], [-14.25, 0.796, 20.985], [-13.395, -4.442, 20.985], [-10.828, -5.565, 20.985], [-15.534, -5.939, 20.985], [-12.967, -7.061, 20.985], [-15.961, -3.32, 20.985], [-15.106, -8.558, 20.985], [-12.539, -9.68, 20.985], [-13.252, -0.452, 23.141], [-10.686, -1.574, 23.141], [-13.68, 2.167, 23.141], [-15.391, -1.948, 23.141], [-12.824, -3.07, 23.141], [-10.258, -4.193, 23.141], [-14.963, -4.567, 23.141], [-12.397, -5.689, 23.141], [-17.102, -6.064, 23.141], [-14.536, -7.186, 23.141], [-11.969, -8.308, 23.141], [-11.114, 1.045, 23.141], [-14.108, -9.805, 23.141]]}, "structure_relaxed_by_DFT": {"cell_angstrom": [[-5.561, 4.864, 0.0], [-5.561, -9.727, 0.0], [0.0, 0.0, 28.641]], "elements": ["O", "O", "O", "O", "O", "O", "Mo", "Mo", "Mo", "Mo", "Mo", "Mo", "O", "O", "O", "O", "O", "O", "O", "O", "O", "O", "O", "O", "Mo", "Mo", "Mo", "Mo", "Mo", "Mo", "O", "O", "O", "O", "O", "O", "O", "O", "O", "O", "O", "O", "Mo", "Mo", "Mo", "Mo", "Mo", "Mo", "O", "O", "O", "O", "O", "O", "O", "O", "O", "O", "O", "O", "Mo", "Mo", "Mo", "Mo", "Mo", "Mo", "O", "O", "O", "O", "O", "O", "Os", "Os", "Os", "Os", "Os", "Os", "Os", "Os", "Os", "Os", "Os", "Os", "Os", "Os", "Os", "Os", "Os", "Os", "Os", "Os", "Os", "Os", "Os", "Os", "Os", "Os", "Os", "Os", "Os", "Os", "Os", "Os", "Os", "Os", "Os", "Os", "Os", "Os", "Os", "Os", "Os", "Os", "Os", "Os", "Os", "Os", "Os", "Os", "Os", "Os", "Os", "Os"], "positions_angstrom": [[-7.016, 0.187, 5.5], [-7.016, -4.677, 5.5], [-1.455, 0.187, 5.5], [-4.354, -5.668, 5.898], [-9.915, -5.668, 5.898], [-4.354, -0.804, 5.898], [-8.405, -4.885, 6.731], [-2.845, -0.021, 6.731], [-2.845, -4.885, 6.731], [-5.792, -0.09, 6.943], [-5.792, -4.954, 6.943], [-0.232, -0.09, 6.943], [-9.891, -3.832, 7.688], [-4.331, 1.032, 7.688], [-4.331, -3.832, 7.688], [-7.152, -3.801, 7.896], [-1.591, 1.063, 7.896], [-7.152, 1.063, 7.896], [-8.482, -1.346, 8.111], [-8.482, -6.21, 8.111], [-2.921, -1.346, 8.111], [-5.812, -1.479, 8.22], [-5.812, -6.343, 8.22], [-5.812, 3.385, 8.22], [-4.225, -7.294, 9.199], [-4.225, 2.433, 9.199], [-4.225, -2.431, 9.199], [-7.316, -2.411, 9.308], [-7.316, -7.274, 9.308], [-1.755, -2.411, 9.308], [-5.739, -3.384, 10.226], [-5.739, -8.248, 10.226], [-5.739, 1.479, 10.226], [-8.6, -3.485, 10.389], [-3.039, 1.378, 10.389], [-3.039, -3.485, 10.389], [-4.377, -5.917, 10.517], [-4.377, 3.81, 10.517], [-4.377, -1.054, 10.517], [-7.217, -0.96, 10.701], [-7.224, -5.839, 10.695], [-1.66, -0.989, 10.736], [-5.663, -4.826, 11.604], [-0.1, 0.047, 11.638], [-5.668, 0.048, 11.611], [-3.19, -4.845, 11.74], [-8.746, -4.896, 11.74], [-3.168, -0.04, 11.771], [-7.171, -3.826, 12.529], [-1.608, 1.038, 12.533], [-7.193, 1.022, 12.616], [-9.995, -3.625, 12.599], [-4.45, 1.178, 12.662], [-4.498, -3.656, 12.619], [-5.869, -1.289, 13.087], [-5.811, -6.143, 13.109], [-5.742, 3.579, 13.141], [-8.663, -1.363, 13.112], [-8.606, -6.281, 13.152], [-3.087, -1.412, 13.228], [-7.245, -2.5, 13.953], [-7.091, -7.348, 14.148], [-1.485, -2.456, 14.085], [-4.569, -7.252, 14.192], [-4.456, 2.387, 14.2], [-4.712, -2.385, 14.257], [-8.671, -3.792, 14.617], [-2.872, 0.952, 14.644], [-3.254, -3.643, 14.694], [-6.019, -3.845, 14.896], [-5.759, -8.757, 14.719], [-5.812, 0.942, 14.853], [-11.65, -0.35, 16.549], [-9.06, -1.473, 16.556], [-12.068, 2.323, 16.422], [-13.873, -1.76, 16.485], [-11.249, -2.992, 16.512], [-14.244, 0.809, 16.603], [-13.542, -4.378, 16.563], [-10.77, -5.62, 16.596], [-15.46, -6.024, 16.651], [-12.994, -6.948, 16.59], [-16.0, -3.37, 16.658], [-14.932, -8.601, 16.633], [-12.526, -9.679, 16.637], [-13.212, -0.435, 18.676], [-10.672, -1.543, 18.694], [-13.645, 2.188, 18.724], [-15.378, -1.902, 18.734], [-12.825, -3.021, 18.709], [-10.234, -4.16, 18.723], [-14.929, -4.538, 18.76], [-12.375, -5.639, 18.742], [-17.095, -6.032, 18.715], [-14.514, -7.163, 18.773], [-11.976, -8.258, 18.764], [-11.085, 1.059, 18.745], [-14.07, -9.808, 18.754], [-11.667, -0.323, 20.895], [-9.1, -1.446, 20.895], [-12.095, 2.296, 20.895], [-13.806, -1.82, 20.895], [-11.239, -2.942, 20.895], [-14.234, 0.799, 20.895], [-13.378, -4.439, 20.895], [-10.812, -5.561, 20.895], [-15.517, -5.935, 20.895], [-12.95, -7.058, 20.895], [-15.944, -3.316, 20.895], [-15.089, -8.554, 20.895], [-12.522, -9.676, 20.895], [-13.236, -0.448, 23.051], [-10.669, -1.57, 23.051], [-13.663, 2.171, 23.051], [-15.374, -1.944, 23.051], [-12.808, -3.067, 23.051], [-10.241, -4.189, 23.051], [-14.946, -4.563, 23.051], [-12.38, -5.686, 23.051], [-17.085, -6.06, 23.051], [-14.519, -7.182, 23.051], [-11.952, -8.305, 23.051], [-11.097, 1.049, 23.051], [-14.091, -9.801, 23.051]]}, "run_times": ["search of a film's placings with PET-MAD (124 atoms): 167 s on 16 vCPUs (AMD EPYC).", "r²SCAN+rVV10 relaxation of a slab, 6 runs (52 to 124 atoms): 79 to 1,344 s each on 16 vCPUs (AMD EPYC, Intel Xeon)."]}